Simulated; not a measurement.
{"formula": "C14H18CuMo4N10O13", "space_group": "P-1", "property": "refractive index and optical absorption", "method": {"name": "r²SCAN+rVV10 by independent particles, moved to HSE06's gap, without excitons, local fields, phonons or spin–orbit coupling", "program": "dft", "known_error": "We have no test on magnets, and in our tests on 54 other crystals with direct gaps over 1.2 eV, it missed the refractive index measured below the gap by 3% on average."}, "notes": ["In a magnet one shift for all transitions is crude, and those within an ion's own shell, which colour many such crystals, are missing. Local fields would lower the index and the absorption most for light polarised perpendicular to its layers. In our tests on four layered semiconductors, that index less the one within the layers was 0.2 to 0.6 too high, so a large birefringence may be half the real one, and a small one many times too small or of the wrong sign.", "The onsets share the error of HSE06's gap. In our tests on nine magnetic oxides of copper, HSE06's gap was always wider than the measured one, by 1.4 eV on average.", "Coordinates of k are in the reciprocal axes of the conventional cell.", "The remaining notes are on the crystal's structure and ground state.", "r²SCAN binds monovalent Cu in oxides too weakly against divalent Cu and the metal, by about 0.1 eV for each Cu atom in our test against measurement. So it makes Cu₂O unstable against CuO and Cu, though the real one is stable.", "Without a U, the gap in r²SCAN+rVV10 of a compound with moments on an open d shell can be several times too narrow.", "r²SCAN+rVV10 can choose the wrong magnetic order, or give one to a crystal that really has none."], "caution": "Some of these results are doubtful; see the notes after them.", "structure": {"cell": {"a": 7.653, "b": 8.137, "c": 10.301, "alpha": 72.91, "beta": 87.89, "gamma": 79.97}, "sites": [["Cu", "1a", 0, 0, 0], ["Mo", "2i", 0.1619, 0.388, 0.8981], ["Mo", "2i", 0.4124, 0.6521, 0.0719], ["C", "2i", 0.1338, 0.9576, 0.2781], ["C", "2i", 0.1451, 0.3032, 0.5282], ["C", "2i", 0.2321, 0.118, 0.5606], ["C", "2i", 0.2408, 0.1966, 0.2423], ["C", "2i", 0.2561, 0.0065, 0.4801], ["C", "2i", 0.3429, 0.8433, 0.5606], ["C", "2i", 0.3976, 0.6812, 0.5211], ["O", "1c", 0, 0.5, 0], ["O", "2i", 0.0566, 0.2188, 0.88], ["O", "2i", 0.1273, 0.5415, 0.7447], ["O", "2i", 0.2853, 0.8401, 0.9744], ["O", "2i", 0.3086, 0.5818, 0.2231], ["O", "2i", 0.3538, 0.4816, 0.9861], ["O", "2i", 0.3973, 0.2633, 0.8714], ["N", "2i", 0.1175, 0.0415, 0.1484], ["N", "2i", 0.1868, 0.1903, 0.1254], ["N", "2i", 0.2106, 0.0519, 0.3415], ["N", "2i", 0.3047, 0.0186, 0.6817], ["N", "2i", 0.371, 0.8523, 0.6847], ["H", "2i", 0.0273, 0.3257, 0.4643], ["H", "2i", 0.0962, 0.8328, 0.326], ["H", "2i", 0.1084, 0.3413, 0.6198], ["H", "2i", 0.2318, 0.3907, 0.4696], ["H", "2i", 0.2834, 0.6201, 0.5144], ["H", "2i", 0.3001, 0.2996, 0.2589], ["H", "2i", 0.3062, 0.0524, 0.769], ["H", "2i", 0.4616, 0.707, 0.4221], ["H", "2i", 0.4879, 0.5874, 0.5977]], "relaxed_in": "r²SCAN+rVV10", "starting_structure": "a measured one from the Crystallography Open Database"}, "values": {"refractive_index_at_long_wavelengths": 1.9, "electronic_permittivity": 3.63, "refractive_index_at_589_nm": 1.95, "refractive_index_at_589_nm_by_polarisation": {"at 21° from a": 1.85, "at 30° from c": 2.0, "at 41° from b": 2.01}, "birefringence_at_long_wavelengths": 0.155, "birefringence_at_589_nm": 0.164, "abbe_number": 26, "onset_of_direct_absorption_at_1_per_μm_eV": 3.95, "onset_above_band_gap_eV": 0.84, "onset_of_direct_absorption_at_10_per_μm_eV": 4.58, "direct_absorption_at_589_nm_per_μm": 0, "efficiency_of_an_ideal_solar_cell_0.5_μm_thick_by_direct_absorption_percent": 0.8}, "ground_state": {"method": "r²SCAN+rVV10", "program": "dft", "energy_above_hull_meV_per_atom": 195, "magnetic_order": "ferromagnetic", "kind_of_order_is_decided_in_this_method": false}, "notes_on_the_results": {"notes": ["Every transition is moved up by 1.45 eV, which makes the least direct gap 3.19 eV, as in HSE06. The band gap in HSE06 is 3.11 eV, and without a phonon or the flip of a spin nothing is absorbed between the two.", "The transition across r²SCAN+rVV10's least direct gap, at the zone-boundary point k = (0.5, 0, −0.5), is forbidden or nearly so: its Kane energy 2|p|²/m is under 0.01 eV. The first transition at that point whose mean Kane energy is 1 eV or more lies 2.28 eV higher.", "Direct absorption that is under 1 per μm, but can still matter in a thick piece, begins at the least direct gap of 3.19 eV.", "Some polarisation reaches 1 per μm at 3.30 eV, but from 3.47 to 3.77 eV none does, and only at 4.36 eV do they all. The first polarisation lies at 27° from c and the last at 16° from c, 39° apart. In between, the strongest absorption falls back to 0.02 per μm, at 3.53 eV.", "Up to 10 eV, the mean ε₂, smoothed by 0.1 eV, has peaks of 1.2 at 5.0 eV, 4.5 at 7.4 eV and 3.1 at 9.6 eV.", "Sunlight (AM1.5G) offers 1.3 mA/cm² above the band gap of 3.11 eV, of which a film 500 nm thick on a mirror, with no reflection at its front, absorbs 0.3 by direct transitions. With only the radiative loss of a perfect absorber with that gap, a film's efficiency would be 0.8%.", "A weaker band lies below the main absorption, and the onset at 1 per μm may be either's.", "The remaining notes are on the crystal's structure and ground state.", "The magnetic order is undecided, since the lowest states are too close to rank with confidence. The spins lie 7.7 Å or more apart and hardly couple, so they would be paramagnetic at all but the lowest temperatures.", "The gap depends on the order: in r²SCAN+rVV10 and on the same k-points, another state, with opposed spins and no net moment, has a gap that is 0.06 eV wider."]}, "run_times": {"this_property": ["HSE06 single point with band energies (60 atoms, 18 k-points, bands at 6 k-points, spin-polarised): 77 s on 32 vCPUs (AMD EPYC).", "r²SCAN+rVV10 single point with independent-particle optics (60 atoms, 80 k-points, 305 bands, k·p interpolation between the k-points, spin-polarised): 4.0 min on 16 vCPUs (AMD EPYC).", "r²SCAN+rVV10 single point with independent-particle optics (60 atoms, 80 k-points, 1 k-point for the optics, 98 empty bands, spin-polarised): 3.2 min on 16 vCPUs (AMD EPYC).", "Together these used 2.6 vCPU-hours."]}}